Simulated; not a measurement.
{"material": "amorphous Al₀.₇Er₀.₃O₁.₅ on GaAs", "family": "amorphous insulators on silicon, germanium and other cubic channels", "design": {"channel": "GaAs", "host": "Al", "guest": "Er", "share": 0.3, "nitrogen": 0}, "what": "one periodic stack of amorphous Al₀.₇Er₀.₃O₁.₅ and GaAs(001), with two interfaces", "formula": "Al42Er18Ga48As40O102", "method": "A stack is periodic, with two abrupt interfaces on GaAs(001), and has no native oxide, interlayer, hydrogen or fixed charge. Both of the channel's faces end in Ga. The insulator has just enough extra anions to take the electrons of the faces' cut bonds. The insulator was melted and quenched between the faces by the learned potential PET-MAD, with every mass set to 25 u, under restraints that keep the channel whole, its back bonds free of anions, the anions apart and the film unpolarised. Then r²SCAN relaxed it for up to about eight steps at one k-point, with the channel's inner planes held, and lined up the two sides by the potentials at their atoms. The insulator's edges are medians over 6 cells of the glass alone, which PET-MAD quenched and r²SCAN relaxed. They are from PBE0 with 1/ε∞ of exact exchange, in one snapshot of PET-MAD's zero-point and 300 K vibrations. The channel's edges are HSE06's at r²SCAN's lattice, with the valence edge raised as spin–orbit coupling raises r²SCAN's. The code is our DFT code, but for the channel's lattice and spin–orbit shift and the glass's ε∞, which are VASP's.", "check_against_measurements": {"summary": "This method failed its check, against internal photoemission from one group on 12 channels and photoemission from seven groups on silicon. Between channels, a change in the insulator's conduction edge over the channel's valence edge was 0.68 eV off (root mean square), where 0.5 was allowed and predicting no change gives 0.70. A change of insulator was 0.69 eV off for electrons, against 0.64, and 0.87 for holes, against 0.92. Without silica, both were about twice as far off as predicting no change. Against internal photoemission, the conduction edges of insulators other than silica lay 0.5 eV too low on silicon, on average, and 0.5 eV too high on germanium. Barriers for holes were 0.7 eV too high on average, and Al₂O₃'s and HfO₂'s on silicon 0.9 to 2.3 eV too high. Nine of the alloy channels weren't compared, SiGe among them. The channel's gap, which the barrier for electrons subtracts, is unchecked, as are the density, the permittivity and the bonds.", "properties": {}}, "known_limit": "Where our DFT code holds a lanthanide's 4f shell in the core, it uses pslibrary's PAW files with an added f projector. That projector was set by agreement with VASP, so a repeat in VASP isn't wholly independent.", "caveats": ["The potential feels no long-range field, and it sets where the ions near the interface end up, and so the interface's dipole. Melting eight pairs again in r²SCAN moved their mean barriers by up to 0.7 eV, and the standard errors leave that out.", "A stack has a gap if r²SCAN gives it over 0.3 eV at its one k-point. The others are averaged in, and the mean is unsound if they are the majority.", "The learned potential treated Er as Y. DFT has Er with its 4f shell in the core, so the edges leave out any 4f levels.", "By our own rule, a cell is partly crystallised if its cations' strongest Bragg peak is over half a perfect crystal's. Glassy ones have 0.15 to 0.4 of it, and some lie between.", "The hybrid's gaps of these glasses can miss those of real films by about 2 eV either way. Silica's is 9.9 eV against a measured 8.9 (Afanas'ev and Stesmans, 2000)."], "against_photoemission": "This very pair wasn't compared. In the check's Al₂O₃ on GaAs, the insulator's conduction edge over the channel's valence edge is 0.12 eV below one group's measured value, and the barrier for holes is 1.19 eV above what follows from that group's gap of the insulator. This design may miss by another amount.", "this_stack": {"electron_barrier_ev": 1.534, "hole_barrier_ev": 3.858, "r2scan_gap_at_one_k_point_ev": 1.584}, "mean_of_all_stacks": {"electron_barrier_ev": 2.06, "hole_barrier_ev": 3.333, "percent_with_a_gap": 100.0}, "partly_crystallised": false, "strongest_bragg_peak_of_the_cations": 0.133, "mean_atom_of_the_channel_faces": {"bonds_to_insulator_anions": 2.062, "bonds_to_insulator_cations": 0.188, "bonds_along_the_face": 0.0, "share_with_under_four_bonds": 0.0}, "largest_force_left_ev_angstrom": 0.028, "quench_ps": 13.8, "structure_from_learned_potential": {"lattice_angstrom": [[11.336, 0.0, 0.0], [0.0, 11.336, 0.0], [0.0, 0.0, 32.455]], "sites_fractional": [["Ga", 0.0009, 0.0136, 0.422], ["Ga", 0.2299, 0.1978, 0.4467], ["Ga", 0.0271, 0.5345, 0.4336], ["Ga", 0.2286, 0.7628, 0.44], ["Ga", 0.5553, 0.0323, 0.4381], ["Ga", 0.7297, 0.2536, 0.4366], ["Ga", 0.4897, 0.5241, 0.4429], ["Ga", 0.802, 0.8221, 0.4465], ["As", 0.1373, 0.3752, 0.397], ["As", 0.3841, 0.1253, 0.3969], ["As", 0.1274, 0.8779, 0.3869], ["As", 0.3764, 0.6486, 0.3963], ["As", 0.612, 0.39, 0.397], ["As", 0.8701, 0.1488, 0.3894], ["As", 0.652, 0.8887, 0.3942], ["As", 0.8735, 0.645, 0.3995], ["Ga", 0.0105, 0.2646, 0.3495], ["Ga", 0.2602, 0.0056, 0.349], ["Ga", 0.9984, 0.7491, 0.3485], ["Ga", 0.2555, 0.5049, 0.3521], ["Ga", 0.4973, 0.2548, 0.3508], ["Ga", 0.759, 0.0101, 0.347], ["Ga", 0.5095, 0.7586, 0.3513], ["Ga", 0.751, 0.5077, 0.3528], ["As", 0.125, 0.125, 0.3056], ["As", 0.375, 0.375, 0.3056], ["As", 0.125, 0.625, 0.3056], ["As", 0.375, 0.875, 0.3056], ["As", 0.625, 0.125, 0.3056], ["As", 0.875, 0.375, 0.3056], ["As", 0.625, 0.625, 0.3056], ["As", 0.875, 0.875, 0.3056], ["Ga", 0.0, 0.0, 0.262], ["Ga", 0.25, 0.25, 0.262], ["Ga", 0.0, 0.5, 0.262], ["Ga", 0.25, 0.75, 0.262], ["Ga", 0.5, 0.0, 0.262], ["Ga", 0.75, 0.25, 0.262], ["Ga", 0.5, 0.5, 0.262], ["Ga", 0.75, 0.75, 0.262], ["As", 0.125, 0.375, 0.2183], ["As", 0.375, 0.125, 0.2183], ["As", 0.125, 0.875, 0.2183], ["As", 0.375, 0.625, 0.2183], ["As", 0.625, 0.375, 0.2183], ["As", 0.875, 0.125, 0.2183], ["As", 0.625, 0.875, 0.2183], ["As", 0.875, 0.625, 0.2183], ["Ga", 0.0, 0.25, 0.1746], ["Ga", 0.25, 0.0, 0.1746], ["Ga", 0.0, 0.75, 0.1746], ["Ga", 0.25, 0.5, 0.1746], ["Ga", 0.5, 0.25, 0.1746], ["Ga", 0.75, 0.0, 0.1746], ["Ga", 0.5, 0.75, 0.1746], ["Ga", 0.75, 0.5, 0.1746], ["As", 0.125, 0.125, 0.131], ["As", 0.375, 0.375, 0.131], ["As", 0.125, 0.625, 0.131], ["As", 0.375, 0.875, 0.131], ["As", 0.625, 0.125, 0.131], ["As", 0.875, 0.375, 0.131], ["As", 0.625, 0.625, 0.131], ["As", 0.875, 0.875, 0.131], ["Ga", 0.0048, 0.9911, 0.0904], ["Ga", 0.2554, 0.2545, 0.0864], ["Ga", 0.0088, 0.4978, 0.0866], ["Ga", 0.2456, 0.7481, 0.0855], ["Ga", 0.5017, 0.9977, 0.0876], ["Ga", 0.7503, 0.2474, 0.0891], ["Ga", 0.5005, 0.4991, 0.0849], ["Ga", 0.7461, 0.7459, 0.0863], ["As", 0.1452, 0.3858, 0.0415], ["As", 0.3818, 0.1252, 0.0439], ["As", 0.1162, 0.873, 0.0419], ["As", 0.3759, 0.6326, 0.0385], ["As", 0.6247, 0.3609, 0.0418], ["As", 0.8755, 0.1114, 0.0512], ["As", 0.6112, 0.8668, 0.0417], ["As", 0.8755, 0.6186, 0.0444], ["Ga", 0.0196, 0.2263, 0.0164], ["Ga", 0.2395, 0.0136, 0.0036], ["Ga", 0.9629, 0.7716, 0.0001], ["Ga", 0.2715, 0.526, 0.9846], ["Ga", 0.536, 0.2036, 0.9979], ["Ga", 0.7512, 0.9914, 0.0075], ["Ga", 0.4421, 0.801, 0.9941], ["Ga", 0.7949, 0.4445, 0.0091], ["Al", 0.5699, 0.7232, 0.829], ["Al", 0.5623, 0.6368, 0.9162], ["Al", 0.3373, 0.1152, 0.7762], ["Er", 0.8007, 0.4558, 0.6033], ["Al", 0.2145, 0.0453, 0.8709], ["O", 0.5839, 0.3339, 0.7094], ["O", 0.3417, 0.1001, 0.487], ["O", 0.7035, 0.9674, 0.906], ["O", 0.0732, 0.6718, 0.7811], ["Al", 0.4388, 0.8736, 0.7395], ["O", 0.3229, 0.0482, 0.6248], ["O", 0.3352, 0.4089, 0.9501], ["O", 0.4302, 0.2676, 0.5486], ["Er", 0.0647, 0.9878, 0.511], ["Al", 0.3467, 0.3685, 0.8226], ["O", 0.0603, 0.453, 0.946], ["O", 0.4322, 0.9542, 0.6918], ["O", 0.4569, 0.4182, 0.7851], ["Al", 0.7939, 0.3101, 0.8649], ["Al", 0.0699, 0.5974, 0.9275], ["O", 0.2743, 0.2699, 0.7852], ["O", 0.1787, 0.8964, 0.5676], ["Al", 0.3043, 0.0292, 0.6794], ["O", 0.1886, 0.4371, 0.6526], ["O", 0.2645, 0.496, 0.832], ["Al", 0.1892, 0.0315, 0.5947], ["O", 0.9855, 0.088, 0.6922], ["Al", 0.2584, 0.763, 0.5754], ["O", 0.9159, 0.8319, 0.8588], ["Al", 0.5049, 0.3618, 0.5792], ["O", 0.7211, 0.0025, 0.8174], ["Er", 0.9177, 0.9786, 0.8099], ["Al", 0.0209, 0.2162, 0.8691], ["O", 0.2207, 0.2985, 0.4937], ["Er", 0.1774, 0.2843, 0.9387], ["O", 0.0177, 0.4522, 0.8009], ["O", 0.9316, 0.9148, 0.4631], ["O", 0.9961, 0.4739, 0.4862], ["O", 0.9794, 0.499, 0.7134], ["O", 0.8632, 0.1064, 0.7647], ["Al", 0.1022, 0.0187, 0.7148], ["Er", 0.6412, 0.4935, 0.7957], ["Al", 0.8627, 0.4381, 0.5094], ["Al", 0.4068, 0.1638, 0.8786], ["O", 0.3694, 0.9567, 0.778], ["O", 0.0714, 0.0733, 0.8546], ["Al", 0.4349, 0.9517, 0.6023], ["O", 0.8854, 0.3506, 0.5544], ["Al", 0.314, 0.2069, 0.5245], ["O", 0.1052, 0.0939, 0.457], ["O", 0.5102, 0.2345, 0.9412], ["Er", 0.5174, 0.6552, 0.6148], ["O", 0.2027, 0.1324, 0.5533], ["Er", 0.9185, 0.671, 0.8273], ["O", 0.6854, 0.0031, 0.5491], ["Al", 0.4644, 0.3733, 0.9217], ["O", 0.1773, 0.6726, 0.6105], ["Er", 0.9325, 0.278, 0.7676], ["O", 0.7947, 0.4702, 0.9543], ["Al", 0.6005, 0.8876, 0.5251], ["O", 0.0699, 0.934, 0.7588], ["Er", 0.6342, 0.2354, 0.6495], ["Al", 0.6832, 0.6632, 0.5185], ["O", 0.7985, 0.1203, 0.6196], ["O", 0.1436, 0.6337, 0.4585], ["O", 0.4392, 0.9433, 0.5492], ["O", 0.3345, 0.9083, 0.9757], ["Al", 0.3726, 0.9533, 0.4992], ["O", 0.4691, 0.7278, 0.9432], ["O", 0.3491, 0.7524, 0.73], ["O", 0.7151, 0.6552, 0.9084], ["O", 0.3494, 0.3393, 0.7072], ["O", 0.9042, 0.3236, 0.9929], ["O", 0.5249, 0.8708, 0.8418], ["O", 0.9923, 0.237, 0.9216], ["Er", 0.8251, 0.8174, 0.917], ["Al", 0.9645, 0.6251, 0.6803], ["O", 0.0561, 0.0872, 0.6107], ["Er", 0.3409, 0.6183, 0.7787], ["Er", 0.1946, 0.4928, 0.5049], ["O", 0.1352, 0.4417, 0.5671], ["O", 0.9016, 0.2371, 0.8353], ["Al", 0.1147, 0.4654, 0.8453], ["O", 0.7672, 0.3747, 0.6651], ["Al", 0.9224, 0.3734, 0.9397], ["O", 0.3314, 0.0924, 0.8343], ["O", 0.8, 0.8644, 0.6145], ["O", 0.6239, 0.7937, 0.6717], ["O", 0.4807, 0.173, 0.7645], ["O", 0.515, 0.9216, 0.479], ["O", 0.3177, 0.6624, 0.5399], ["Al", 0.4472, 0.5888, 0.5227], ["O", 0.3861, 0.579, 0.6584], ["O", 0.4941, 0.6445, 0.868], ["Er", 0.7112, 0.7395, 0.7394], ["O", 0.374, 0.8072, 0.6142], ["O", 0.5743, 0.9882, 0.6245], ["O", 0.9841, 0.5356, 0.6355], ["O", 0.7412, 0.2255, 0.9042], ["O", 0.1402, 0.142, 0.9863], ["Al", 0.6287, 0.9784, 0.8583], ["O", 0.6564, 0.1338, 0.4664], ["O", 0.7836, 0.5546, 0.5331], ["O", 0.7276, 0.7996, 0.4968], ["O", 0.6849, 0.4197, 0.855], ["Al", 0.2228, 0.3381, 0.7384], ["O", 0.2786, 0.907, 0.8756], ["O", 0.0832, 0.3043, 0.7204], ["O", 0.2478, 0.1033, 0.7254], ["O", 0.1868, 0.9299, 0.6793], ["O", 0.1352, 0.3233, 0.8664], ["Al", 0.1276, 0.5274, 0.6108], ["O", 0.8761, 0.4281, 0.8885], ["Er", 0.762, 0.186, 0.5323], ["O", 0.8827, 0.7966, 0.7701], ["O", 0.53, 0.668, 0.7805], ["O", 0.2774, 0.1392, 0.9084], ["Al", 0.3675, 0.899, 0.8286], ["O", 0.4141, 0.3194, 0.8701], ["O", 0.9823, 0.2916, 0.6371], ["Al", 0.0448, 0.3873, 0.6741], ["Al", 0.0702, 0.5321, 0.7575], ["Al", 0.7531, 0.7496, 0.6435], ["Al", 0.7261, 0.9892, 0.6014], ["Er", 0.6724, 0.0954, 0.7588], ["Al", 0.6469, 0.1206, 0.9224], ["Al", 0.7173, 0.4118, 0.7138], ["O", 0.8509, 0.8846, 0.9807], ["Er", 0.3173, 0.722, 0.8929], ["O", 0.5413, 0.093, 0.8792], ["O", 0.6519, 0.0948, 0.9774], ["Al", 0.7312, 0.4926, 0.9055], ["O", 0.4978, 0.5144, 0.5676], ["O", 0.2529, 0.8664, 0.4834], ["O", 0.2146, 0.4931, 0.7465], ["O", 0.6561, 0.3152, 0.585], ["O", 0.7051, 0.6175, 0.6207], ["O", 0.4568, 0.3472, 0.6313], ["Al", 0.9446, 0.1356, 0.6441], ["O", 0.571, 0.4836, 0.9252], ["O", 0.7046, 0.5517, 0.7344], ["O", 0.3235, 0.7507, 0.8245], ["O", 0.7827, 0.3286, 0.4832], ["O", 0.3809, 0.4935, 0.4852], ["Er", 0.2563, 0.7398, 0.6715], ["O", 0.9434, 0.1205, 0.5322], ["O", 0.0668, 0.5939, 0.8726], ["O", 0.5802, 0.7432, 0.5516], ["O", 0.5941, 0.9028, 0.7418], ["Er", 0.048, 0.2547, 0.5686], ["Al", 0.5884, 0.947, 0.6804], ["Al", 0.3519, 0.4277, 0.6603], ["O", 0.6563, 0.0825, 0.6925], ["O", 0.8413, 0.7111, 0.6856], ["Al", 0.4676, 0.314, 0.7421], ["O", 0.2174, 0.6304, 0.9432], ["O", 0.5697, 0.6045, 0.4868], ["O", 0.0747, 0.7179, 0.7011], ["Al", 0.0283, 0.7883, 0.7481], ["O", 0.9791, 0.7114, 0.9466], ["O", 0.7577, 0.3433, 0.7622], ["O", 0.7187, 0.6703, 0.8203]]}, "structure_after_r2scan": {"lattice_angstrom": [[11.336, 0.0, 0.0], [0.0, 11.336, 0.0], [0.0, 0.0, 32.455]], "sites_fractional": [["Ga", 0.9942, 0.0043, 0.4218], ["Ga", 0.2223, 0.1895, 0.4465], ["Ga", 0.0208, 0.5263, 0.4332], ["Ga", 0.2211, 0.752, 0.4404], ["Ga", 0.5481, 0.0251, 0.438], ["Ga", 0.7237, 0.2452, 0.4365], ["Ga", 0.4804, 0.5135, 0.4428], ["Ga", 0.7957, 0.8125, 0.4466], ["As", 0.134, 0.3702, 0.3969], ["As", 0.3802, 0.1212, 0.3972], ["As", 0.124, 0.8717, 0.387], ["As", 0.3729, 0.6439, 0.3966], ["As", 0.608, 0.3846, 0.397], ["As", 0.8672, 0.1442, 0.39], ["As", 0.6486, 0.8844, 0.3941], ["As", 0.8695, 0.6394, 0.3993], ["Ga", 0.0075, 0.2609, 0.3495], ["Ga", 0.2569, 0.0021, 0.3494], ["Ga", 0.9948, 0.7453, 0.3484], ["Ga", 0.2531, 0.5018, 0.3523], ["Ga", 0.4944, 0.2508, 0.3507], ["Ga", 0.7563, 0.0071, 0.3473], ["Ga", 0.5074, 0.7561, 0.3518], ["Ga", 0.748, 0.5037, 0.3528], ["As", 0.125, 0.125, 0.3056], ["As", 0.375, 0.375, 0.3056], ["As", 0.125, 0.625, 0.3056], ["As", 0.375, 0.875, 0.3056], ["As", 0.625, 0.125, 0.3056], ["As", 0.875, 0.375, 0.3056], ["As", 0.625, 0.625, 0.3056], ["As", 0.875, 0.875, 0.3056], ["Ga", 0.0, 0.0, 0.262], ["Ga", 0.25, 0.25, 0.262], ["Ga", 0.0, 0.5, 0.262], ["Ga", 0.25, 0.75, 0.262], ["Ga", 0.5, 0.0, 0.262], ["Ga", 0.75, 0.25, 0.262], ["Ga", 0.5, 0.5, 0.262], ["Ga", 0.75, 0.75, 0.262], ["As", 0.125, 0.375, 0.2183], ["As", 0.375, 0.125, 0.2183], ["As", 0.125, 0.875, 0.2183], ["As", 0.375, 0.625, 0.2183], ["As", 0.625, 0.375, 0.2183], ["As", 0.875, 0.125, 0.2183], ["As", 0.625, 0.875, 0.2183], ["As", 0.875, 0.625, 0.2183], ["Ga", 0.0, 0.25, 0.1746], ["Ga", 0.25, 0.0, 0.1746], ["Ga", 0.0, 0.75, 0.1746], ["Ga", 0.25, 0.5, 0.1746], ["Ga", 0.5, 0.25, 0.1746], ["Ga", 0.75, 0.0, 0.1746], ["Ga", 0.5, 0.75, 0.1746], ["Ga", 0.75, 0.5, 0.1746], ["As", 0.125, 0.125, 0.131], ["As", 0.375, 0.375, 0.131], ["As", 0.125, 0.625, 0.131], ["As", 0.375, 0.875, 0.131], ["As", 0.625, 0.125, 0.131], ["As", 0.875, 0.375, 0.131], ["As", 0.625, 0.625, 0.131], ["As", 0.875, 0.875, 0.131], ["Ga", 0.0053, 0.9898, 0.0896], ["Ga", 0.256, 0.2542, 0.0857], ["Ga", 0.0082, 0.4985, 0.0861], ["Ga", 0.2456, 0.7469, 0.0844], ["Ga", 0.5018, 0.9963, 0.0872], ["Ga", 0.7506, 0.2463, 0.0886], ["Ga", 0.4995, 0.4991, 0.0842], ["Ga", 0.7462, 0.7449, 0.0858], ["As", 0.1424, 0.3843, 0.0402], ["As", 0.3803, 0.1223, 0.0428], ["As", 0.114, 0.8701, 0.0398], ["As", 0.3714, 0.6275, 0.036], ["As", 0.6234, 0.3583, 0.0408], ["As", 0.8737, 0.1081, 0.05], ["As", 0.6093, 0.8628, 0.0407], ["As", 0.874, 0.6164, 0.0425], ["Ga", 0.0183, 0.2227, 0.0149], ["Ga", 0.2388, 0.0104, 0.0015], ["Ga", 0.9604, 0.7676, 0.9968], ["Ga", 0.262, 0.5143, 0.9823], ["Ga", 0.5365, 0.1987, 0.9973], ["Ga", 0.7509, 0.9863, 0.0058], ["Ga", 0.4388, 0.7963, 0.9927], ["Ga", 0.7937, 0.4406, 0.0075], ["Al", 0.5556, 0.7098, 0.8273], ["Al", 0.5555, 0.6246, 0.9144], ["Al", 0.3224, 0.0946, 0.7741], ["Er", 0.7867, 0.4383, 0.6027], ["Al", 0.196, 0.0297, 0.8692], ["O", 0.584, 0.2987, 0.7126], ["O", 0.3339, 0.0912, 0.4869], ["O", 0.6882, 0.9503, 0.9051], ["O", 0.0458, 0.6544, 0.779], ["Al", 0.423, 0.8476, 0.7384], ["O", 0.3082, 0.0275, 0.6234], ["O", 0.3245, 0.3968, 0.947], ["O", 0.4088, 0.2566, 0.5517], ["Er", 0.0563, 0.9795, 0.51], ["Al", 0.3348, 0.3522, 0.8212], ["O", 0.0538, 0.4426, 0.9418], ["O", 0.4161, 0.9265, 0.6898], ["O", 0.448, 0.3992, 0.7844], ["Al", 0.7801, 0.2968, 0.8617], ["Al", 0.0617, 0.588, 0.9235], ["O", 0.2647, 0.2527, 0.7836], ["O", 0.1655, 0.8768, 0.5664], ["Al", 0.2902, 0.0051, 0.6778], ["O", 0.1769, 0.4181, 0.6515], ["O", 0.2511, 0.4787, 0.8293], ["Al", 0.1738, 0.0114, 0.5936], ["O", 0.9718, 0.07, 0.6914], ["Al", 0.2443, 0.7426, 0.5744], ["O", 0.8961, 0.8211, 0.8561], ["Al", 0.4944, 0.3451, 0.581], ["O", 0.7026, 0.9802, 0.8156], ["Er", 0.8954, 0.9631, 0.8065], ["Al", 0.007, 0.2018, 0.8673], ["O", 0.207, 0.2855, 0.4942], ["Er", 0.1678, 0.2746, 0.9349], ["O", 0.0102, 0.4289, 0.7979], ["O", 0.9257, 0.9053, 0.4631], ["O", 0.9869, 0.4633, 0.4855], ["O", 0.9684, 0.4805, 0.7106], ["O", 0.8358, 0.096, 0.763], ["Al", 0.0886, 0.9992, 0.7132], ["Er", 0.6266, 0.482, 0.7934], ["Al", 0.8546, 0.426, 0.5097], ["Al", 0.3904, 0.1461, 0.8759], ["O", 0.3545, 0.9353, 0.7758], ["O", 0.0542, 0.0586, 0.8517], ["Al", 0.421, 0.9317, 0.601], ["O", 0.8751, 0.3365, 0.5545], ["Al", 0.2987, 0.1932, 0.5252], ["O", 0.0989, 0.0838, 0.4568], ["O", 0.5052, 0.2237, 0.9403], ["Er", 0.5055, 0.6404, 0.614], ["O", 0.1862, 0.1129, 0.5518], ["Er", 0.9006, 0.6614, 0.8258], ["O", 0.6768, 0.9917, 0.5482], ["Al", 0.4554, 0.3595, 0.9199], ["O", 0.1643, 0.6527, 0.6099], ["Er", 0.9176, 0.2631, 0.7666], ["O", 0.7879, 0.4618, 0.9521], ["Al", 0.5905, 0.8759, 0.5246], ["O", 0.0501, 0.917, 0.757], ["Er", 0.6283, 0.2173, 0.65], ["Al", 0.6713, 0.6509, 0.5195], ["O", 0.7853, 0.1038, 0.6198], ["O", 0.1382, 0.6213, 0.4585], ["O", 0.4291, 0.9297, 0.5481], ["O", 0.3332, 0.9038, 0.9728], ["Al", 0.364, 0.9438, 0.4984], ["O", 0.4664, 0.7202, 0.9416], ["O", 0.3288, 0.7296, 0.7289], ["O", 0.708, 0.6439, 0.9046], ["O", 0.3409, 0.3263, 0.7074], ["O", 0.9011, 0.3188, 0.9911], ["O", 0.507, 0.8559, 0.841], ["O", 0.9824, 0.2247, 0.9198], ["Er", 0.8146, 0.8068, 0.9156], ["Al", 0.9512, 0.6063, 0.6777], ["O", 0.0419, 0.0699, 0.6093], ["Er", 0.3257, 0.6036, 0.7795], ["Er", 0.1819, 0.4762, 0.5041], ["O", 0.1231, 0.4217, 0.5657], ["O", 0.89, 0.2246, 0.8325], ["Al", 0.1008, 0.4498, 0.8429], ["O", 0.7529, 0.3591, 0.664], ["Al", 0.9153, 0.3634, 0.9376], ["O", 0.3155, 0.0713, 0.8319], ["O", 0.7859, 0.8474, 0.6145], ["O", 0.6082, 0.7717, 0.6696], ["O", 0.4667, 0.15, 0.7632], ["O", 0.5066, 0.9128, 0.478], ["O", 0.3025, 0.6406, 0.5389], ["Al", 0.4312, 0.5643, 0.5226], ["O", 0.3731, 0.5639, 0.6565], ["O", 0.4834, 0.6313, 0.8669], ["Er", 0.6938, 0.7201, 0.7375], ["O", 0.3605, 0.7871, 0.6125], ["O", 0.5604, 0.9671, 0.6227], ["O", 0.9688, 0.5188, 0.6325], ["O", 0.7269, 0.2048, 0.8982], ["O", 0.139, 0.1404, 0.9839], ["Al", 0.6128, 0.9619, 0.8578], ["O", 0.6502, 0.1253, 0.4662], ["O", 0.7723, 0.5408, 0.5332], ["O", 0.7149, 0.7855, 0.4955], ["O", 0.6738, 0.4092, 0.8521], ["Al", 0.2122, 0.3272, 0.7382], ["O", 0.2609, 0.8926, 0.8746], ["O", 0.0738, 0.2864, 0.7204], ["O", 0.2352, 0.0803, 0.7236], ["O", 0.1708, 0.9084, 0.6772], ["O", 0.1228, 0.3078, 0.8641], ["Al", 0.1142, 0.5074, 0.6094], ["O", 0.8635, 0.4106, 0.8864], ["Er", 0.7534, 0.1732, 0.5314], ["O", 0.862, 0.7852, 0.768], ["O", 0.5103, 0.6569, 0.7793], ["O", 0.2611, 0.126, 0.9055], ["Al", 0.3493, 0.8837, 0.8273], ["O", 0.402, 0.3017, 0.8683], ["O", 0.9713, 0.2727, 0.6366], ["Al", 0.0348, 0.3661, 0.6739], ["Al", 0.0553, 0.5151, 0.7555], ["Al", 0.7394, 0.7294, 0.6424], ["Al", 0.7135, 0.9727, 0.6007], ["Er", 0.6495, 0.0663, 0.7565], ["Al", 0.6317, 0.1085, 0.9211], ["Al", 0.7038, 0.3991, 0.7128], ["O", 0.8476, 0.8792, 0.9773], ["Er", 0.3169, 0.7187, 0.8944], ["O", 0.5243, 0.076, 0.8785], ["O", 0.6491, 0.0883, 0.976], ["Al", 0.7223, 0.4795, 0.9033], ["O", 0.4856, 0.4979, 0.5683], ["O", 0.2433, 0.8581, 0.483], ["O", 0.2018, 0.4823, 0.7446], ["O", 0.6453, 0.2969, 0.585], ["O", 0.6916, 0.5977, 0.6192], ["O", 0.4525, 0.3315, 0.6337], ["Al", 0.9318, 0.1173, 0.6433], ["O", 0.5625, 0.4708, 0.9227], ["O", 0.6641, 0.5383, 0.7291], ["O", 0.3072, 0.7341, 0.825], ["O", 0.7744, 0.3164, 0.4838], ["O", 0.368, 0.4743, 0.4834], ["Er", 0.2416, 0.7192, 0.6702], ["O", 0.9327, 0.1097, 0.5309], ["O", 0.0462, 0.5786, 0.8687], ["O", 0.5743, 0.7346, 0.5534], ["O", 0.5787, 0.88, 0.7396], ["Er", 0.0345, 0.2381, 0.5685], ["Al", 0.5721, 0.9245, 0.6781], ["Al", 0.3412, 0.4125, 0.6602], ["O", 0.6396, 0.0591, 0.6906], ["O", 0.8259, 0.6893, 0.6851], ["Al", 0.4582, 0.2931, 0.742], ["O", 0.2113, 0.6189, 0.9386], ["O", 0.5552, 0.5905, 0.4887], ["O", 0.0599, 0.7, 0.6991], ["Al", 0.0071, 0.7718, 0.7456], ["O", 0.9723, 0.7034, 0.9432], ["O", 0.7599, 0.3568, 0.7624], ["O", 0.7037, 0.655, 0.815]]}, "definitions": "The barrier for holes is the channel's valence edge less the insulator's, and that for electrons is the insulator's conduction edge less the channel's. By our own rule, the glass's valence edge passes over one filled level for every 20 anions, which in oxides usually puts it 0.2 to 0.7 eV under the highest, and with nitrogen can put it further. Its conduction edge passes over up to as many empty levels that are spread over fewer than ten atoms.", "run_times": ["r²SCAN and HSE06 on the channel's crystal in our DFT code (8 atoms): 46 s on 16 vCPUs (Intel Xeon).", "melt, quench and vibrations of the glass with PET-MAD, 6 runs (115 atoms): 2,223 to 2,359 s each on 4 vCPUs (AMD EPYC).", "r²SCAN relaxation of the glass in our DFT code, 6 runs (115 atoms): 125 to 364 s each on 16 vCPUs (AMD EPYC, Intel Xeon).", "levels of the glass in our DFT code, once with HSE06 and twice with dielectric-dependent PBE0, 6 runs (115 atoms): 325 to 509 s each on 16 vCPUs (AMD EPYC, Intel Xeon).", "melt and quench of the insulator on the channel with PET-MAD, 10 runs (250 atoms): 1,013 to 1,496 s each on 16 vCPUs (AMD EPYC, Intel Xeon).", "r²SCAN relaxation of the stack in our DFT code, 10 runs (250 atoms): 264 to 833 s each on 16 vCPUs (AMD EPYC, Intel Xeon)."]}